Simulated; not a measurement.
{"material": "amorphous SiO₂/largely crystalline HfO₂ with an oxide layer of Sn, at 10.9×10¹⁴ cations/cm²", "family": "thinner and thicker dipole layers between amorphous silica and largely crystalline hafnia", "design": {"dopant": "Sn", "codopant": null, "share": 50, "cations": 12}, "added_cations_1e14_per_cm2": {"Sn": 10.88}, "method": "Learned potentials made this structure. NEP89 quenched the two films, and PET-MAD relaxed them, and then, with every mass set to 25 u, melted the middle of the stack at 5000 K, held it at 3200 K for 4.5 ps, cooled it to 1400 K in 9 ps and then to 100 K, and relaxed it. r²SCAN at 500 eV (PAW, Γ point, dipole correction) then relaxed it for up to 12 steps, towards 0.12 eV/Å. Atoms tagged 0 stayed where the potentials put them, and those tagged 2 moved as one body. The undoped stacks' and crystalline oxides' values were calculated beforehand in the DFT code, with the same PAW files. A threshold shift is the vacuum step of a blank, which is the same stack with a layer of HfO₂, less this stack's. The blank's layer has as many cations as this one. What HSE06 adds to the blank is taken from a blank with eight. No cell was tested for whether bonds still join the silica to the hafnia.", "check_against_measurements": "At this dose the method failed its check. With La, Al and Y, mean shifts from the blank were 0.37 V off, where predicting no shift gives 0.29, though the three came out in the measured order. From the stack with no layer, which wasn't the check's zero, they were 0.20 V off. The measured values were interpolated or scaled from other doses, and the other elements and quantities are unchecked at this one. No measured shift was compared for Sn.", "limits": "There is no silicon channel, gate metal or fixed charge, and the layer was put at the interface by hand. The potentials have no explicit long-range electrostatics. PET-MAD's energies favour large dipoles more than r²SCAN's do, so it probably exaggerates differences between layers. The slab's free faces can set its gap. The melt's height is fixed by an assumed volume for each oxide, which the added thickness mostly repeats.", "note": "This is one small glass. Its step scatters from glass to glass by 0.6 to 1.2 V, depending on the layer, so only the mean of many is a prediction. A state's shares are as the DFT code divides it among the atoms, and another division would give other shares.", "zero_of_the_shifts": "The blank only adds HfO₂ to HfO₂, which should shift nothing, yet its vacuum step lies 0.41 ± 0.05 V from that of the stack with no layer, for an unknown cause. So the zero of these shifts is unsure by about that much, and those from the blank were mostly more negative than the measured ones.", "threshold_shift_of_all_cells_V": {"mean": 0.073, "standard_error": 0.07, "cells": 122, "mean_from_the_stack_with_no_layer": 0.473}, "r2SCAN": {"vacuum_step_hafnia_less_silica_eV": -3.125, "slab_gap_eV": 0.85, "highest_filled_state_shares": {"O": 0.57, "Si": 0.03, "Hf": 0.0, "Sn": 0.39}, "lowest_empty_state_shares": {"O": 0.6, "Si": 0.02, "Hf": 0.04, "Sn": 0.34}, "threshold_shift_V": 2.113, "largest_force_left_eV_per_angstrom": 1.836, "dopants": {"Sn": {"effective_coordination_number": 5.15, "oxygen_bond_angstrom": 2.061, "share_of_its_oxygens_on_Si": 0.33, "share_of_its_oxygens_on_Hf": 0.5}}, "Si_O_Si_bridges": 42, "oxygens_on_one_Si": 13, "O_O_bonds": 1}, "structure_from_the_learned_potentials": {"cell_angstrom": [10.5, 10.5, 31.0], "elements": "O O Si O O O O O O Si Si O Si Si Si O O O Si O O O Si O O O Si Si O O Si O O O Si O Si O O Si O O O O O Si O Si O Si Si O O Si Si Si O O O O O Si O O O O Si Si O O O O Hf O O Hf Hf O O Hf O O O Hf O O O O O O O O O Hf O O O Hf Hf O O Hf O Hf O O Hf O Hf O Hf O O O Hf O Hf Hf O O O O O Hf Hf O Hf Hf Hf Hf O O O O O O Hf O O O O Hf O O O O Sn O O O O O O O Sn Sn O O O O O O Sn Sn O O Sn O O O O Sn Sn O O Sn O Sn Sn Sn", "tags": "011110111000001011111011111000010110111000100010011000110110111011010101211221211111222112112222112221111222212121111222221121121111112211222222111111111111111111111111111111111111", "positions_angstrom": [[4.499, 5.243, 8.2], [3.364, 3.196, 11.292], [7.173, 0.598, 15.588], [9.812, 5.954, 12.961], [5.149, 8.728, 11.558], [5.368, 9.921, 8.03], [6.992, 10.394, 17.075], [7.358, 2.164, 16.149], [10.378, 6.158, 10.496], [0.792, 3.009, 8.851], [7.914, 2.068, 6.576], [8.447, 5.785, 8.71], [2.76, 0.124, 5.836], [0.438, 2.083, 6.066], [9.222, 5.09, 9.984], [2.792, 8.955, 5.422], [5.612, 2.766, 18.327], [1.146, 2.136, 10.171], [0.211, 6.854, 11.923], [8.148, 4.793, 11.193], [2.566, 9.431, 12.166], [0.823, 3.657, 5.681], [6.756, 8.57, 11.818], [6.361, 1.128, 10.001], [6.828, 5.899, 13.431], [9.043, 1.506, 10.779], [10.168, 4.442, 13.485], [3.788, 9.513, 8.224], [1.086, 4.467, 8.132], [6.609, 2.054, 5.571], [2.963, 7.455, 6.253], [7.215, 7.176, 11.173], [4.731, 3.863, 5.946], [7.633, 7.349, 15.741], [6.906, 5.685, 11.779], [4.02, 1.155, 5.417], [2.198, 6.028, 14.011], [6.364, 0.313, 19.789], [7.661, 9.726, 11.162], [8.201, 5.135, 7.253], [9.337, 1.757, 5.823], [6.716, 5.608, 6.684], [9.031, 3.94, 14.464], [8.079, 3.522, 7.28], [2.84, 0.066, 7.455], [6.01, 0.874, 8.446], [3.3, 9.396, 16.41], [5.057, 2.26, 6.104], [9.622, 5.495, 6.482], [0.011, 1.961, 11.362], [7.604, 0.844, 11.041], [3.342, 8.028, 7.73], [1.396, 0.926, 5.376], [5.08, 5.308, 6.671], [3.94, 9.807, 11.415], [6.634, 7.214, 14.392], [7.493, 1.018, 7.767], [4.524, 0.628, 12.226], [0.077, 8.47, 11.822], [1.676, 6.366, 6.27], [5.53, 5.114, 11.207], [5.679, 1.299, 13.179], [0.522, 0.637, 12.143], [4.261, 6.503, 5.873], [3.566, 9.813, 9.827], [1.697, 6.673, 12.612], [0.707, 5.04, 6.62], [0.993, 9.65, 12.533], [0.707, 1.94, 7.648], [10.495, 3.307, 12.344], [5.08, 1.998, 7.717], [3.543, 5.221, 13.716], [8.987, 4.625, 24.085], [5.529, 10.037, 21.971], [3.709, 4.796, 19.856], [3.735, 2.038, 25.191], [7.235, 2.039, 25.193], [5.197, 7.339, 15.102], [5.484, 5.987, 25.566], [1.873, 8.761, 19.718], [2.029, 0.168, 22.027], [5.147, 7.259, 21.138], [8.471, 10.3, 15.043], [9.101, 8.753, 20.08], [0.231, 8.762, 23.809], [8.988, 3.183, 25.615], [3.735, 8.761, 23.806], [8.399, 8.079, 18.145], [7.258, 2.72, 20.24], [3.739, 6.039, 23.607], [5.273, 2.799, 13.548], [2.023, 2.306, 14.272], [7.229, 8.76, 23.808], [8.98, 9.874, 24.092], [7.233, 6.041, 23.607], [8.98, 0.739, 25.565], [1.926, 4.843, 21.97], [0.346, 6.246, 21.412], [5.483, 9.877, 24.095], [7.24, 3.511, 23.799], [1.984, 3.18, 25.609], [0.147, 0.629, 21.38], [7.245, 8.217, 20.503], [5.263, 3.426, 20.353], [8.945, 4.819, 21.864], [0.235, 6.042, 23.606], [5.488, 4.627, 24.084], [5.484, 0.742, 25.572], [0.232, 7.284, 25.195], [9.082, 7.225, 21.545], [3.734, 7.285, 25.195], [5.544, 4.841, 21.868], [8.979, 8.429, 25.62], [5.019, 5.764, 17.444], [9.2, 3.5, 20.376], [0.338, 9.101, 21.071], [7.19, 6.38, 21.424], [0.233, 2.038, 25.189], [1.983, 5.985, 25.562], [3.737, 3.509, 23.797], [1.983, 0.738, 25.562], [0.231, 0.79, 23.606], [9.098, 2.053, 21.748], [7.235, 1.06, 21.581], [7.23, 7.285, 25.196], [1.729, 4.7, 17.526], [2.015, 3.626, 19.432], [1.983, 9.872, 24.09], [4.106, 7.573, 16.73], [3.666, 5.977, 21.519], [3.682, 9.689, 20.054], [7.215, 5.52, 19.588], [0.472, 2.382, 20.143], [2.178, 7.288, 21.158], [3.741, 0.79, 23.608], [1.983, 8.428, 25.618], [3.864, 0.742, 21.506], [0.1, 10.042, 16.895], [7.231, 0.791, 23.609], [0.235, 3.51, 23.795], [5.48, 8.432, 25.624], [1.987, 4.624, 24.084], [8.984, 5.987, 25.564], [5.486, 3.185, 25.61], [10.452, 2.427, 16.339], [5.537, 8.072, 18.154], [1.833, 3.161, 16.063], [5.432, 2.104, 21.854], [7.116, 1.399, 12.473], [1.049, 4.84, 14.449], [8.768, 10.098, 21.855], [2.697, 4.282, 10.715], [2.28, 7.533, 18.045], [7.114, 4.742, 16.528], [8.842, 3.688, 16.392], [8.9, 8.883, 16.367], [2.436, 7.038, 15.273], [9.866, 3.665, 9.548], [5.908, 0.509, 14.597], [1.205, 0.092, 19.377], [0.34, 4.886, 19.856], [1.983, 2.236, 17.904], [7.11, 6.471, 17.76], [3.426, 3.306, 13.312], [6.959, 8.487, 13.435], [8.897, 2.731, 18.304], [4.006, 5.824, 10.067], [3.447, 2.352, 20.327], [0.129, 7.421, 19.406], [3.816, 3.356, 15.765], [0.775, 9.47, 14.112], [1.519, 8.954, 15.794], [0.544, 6.327, 17.752], [9.069, 0.31, 19.222], [0.022, 7.612, 16.215], [0.156, 1.203, 18.083], [9.311, 5.401, 17.42], [5.504, 8.931, 20.004], [7.265, 1.432, 18.382], [5.338, 3.94, 16.736]]}, "structure_after_r2SCAN": {"cell_angstrom": [10.5, 10.5, 31.0], "elements": "O O Si O O O O O O Si Si O Si Si Si O O O Si O O O Si O O O Si Si O O Si O O O Si O Si O O Si O O O O O Si O Si O Si Si O O Si Si Si O O O O O Si O O O O Si Si O O O O Hf O O Hf Hf O O Hf O O O Hf O O O O O O O O O Hf O O O Hf Hf O O Hf O Hf O O Hf O Hf O Hf O O O Hf O Hf Hf O O O O O Hf Hf O Hf Hf Hf Hf O O O O O O Hf O O O O Hf O O O O Sn O O O O O O O Sn Sn O O O O O O Sn Sn O O Sn O O O O Sn Sn O O Sn O Sn Sn Sn", "tags": "011110111000001011111011111000010110111000100010011000110110111011010101211221211111222112112222112221111222212121111222221121121111112211222222111111111111111111111111111111111111", "positions_angstrom": [[4.499, 5.243, 8.2], [2.954, 2.419, 10.695], [6.947, -0.227, 15.283], [9.482, 5.555, 12.998], [4.781, 8.66, 11.865], [5.368, 9.921, 8.03], [6.811, 9.535, 16.765], [7.11, 1.317, 15.826], [10.15, 5.994, 10.578], [0.792, 3.009, 8.851], [7.914, 2.068, 6.576], [8.447, 5.785, 8.71], [2.76, 0.124, 5.836], [0.438, 2.083, 6.066], [9.065, 4.946, 9.937], [2.792, 8.955, 5.422], [5.323, 1.995, 17.864], [0.661, 1.722, 10.027], [-0.067, 6.507, 12.058], [7.847, 4.595, 10.979], [2.169, 9.233, 11.987], [0.823, 3.657, 5.681], [6.35, 8.16, 11.686], [6.128, 1.001, 10.041], [6.382, 5.311, 13.097], [8.651, 1.211, 10.806], [9.783, 3.989, 13.345], [3.788, 9.513, 8.224], [1.086, 4.467, 8.132], [6.609, 2.054, 5.571], [2.963, 7.455, 6.253], [6.318, 6.753, 10.817], [4.731, 3.863, 5.946], [7.247, 6.553, 15.463], [6.379, 5.198, 11.437], [4.02, 1.155, 5.417], [1.898, 5.292, 13.899], [5.946, -0.549, 19.408], [7.261, 9.338, 11.055], [8.201, 5.135, 7.253], [9.337, 1.757, 5.823], [6.716, 5.608, 6.684], [8.626, 3.366, 14.214], [8.079, 3.522, 7.28], [2.84, 0.066, 7.455], [6.01, 0.874, 8.446], [3.014, 8.67, 16.247], [5.057, 2.26, 6.104], [9.622, 5.495, 6.482], [-0.33, 1.579, 11.247], [7.275, 0.478, 11.072], [3.342, 8.028, 7.73], [1.396, 0.926, 5.376], [5.08, 5.308, 6.671], [3.589, 9.649, 11.402], [6.301, 6.585, 14.085], [7.493, 1.018, 7.767], [4.08, 0.554, 12.249], [-0.228, 8.102, 12.154], [1.676, 6.366, 6.27], [5.083, 4.336, 11.0], [5.341, 0.854, 13.297], [0.041, 0.289, 12.193], [4.261, 6.503, 5.873], [3.504, 9.727, 9.817], [1.428, 6.137, 12.62], [0.707, 5.04, 6.62], [0.677, 9.392, 12.617], [0.707, 1.94, 7.648], [10.218, 2.976, 12.168], [5.08, 1.998, 7.717], [3.198, 4.424, 13.602], [8.52, 3.722, 23.718], [5.075, 9.182, 21.608], [3.276, 3.957, 19.443], [3.269, 1.135, 24.823], [6.769, 1.136, 24.825], [4.844, 6.896, 14.708], [5.018, 5.084, 25.198], [1.442, 7.949, 19.414], [1.588, -0.724, 21.66], [4.697, 6.384, 20.798], [8.227, 9.485, 14.716], [8.653, 7.872, 19.771], [-0.235, 7.858, 23.442], [8.521, 2.28, 25.247], [3.268, 7.857, 23.439], [8.005, 7.205, 17.862], [6.851, 1.846, 19.867], [3.273, 5.136, 23.24], [4.878, 2.294, 13.889], [1.841, 1.724, 13.828], [6.763, 7.856, 23.44], [8.513, 8.97, 23.725], [6.767, 5.138, 23.24], [8.514, -0.164, 25.198], [1.498, 3.96, 21.608], [-0.052, 5.407, 21.056], [5.016, 8.974, 23.728], [6.773, 2.607, 23.432], [1.518, 2.277, 25.241], [-0.314, -0.236, 21.025], [6.81, 7.34, 20.245], [4.827, 2.565, 19.887], [8.4, 3.915, 21.542], [-0.231, 5.138, 23.238], [5.021, 3.724, 23.716], [5.017, -0.161, 25.204], [-0.235, 6.381, 24.828], [8.654, 6.3, 21.17], [3.267, 6.382, 24.828], [5.074, 3.935, 21.489], [8.513, 7.526, 25.252], [4.718, 4.979, 16.839], [8.78, 2.629, 20.084], [-0.109, 8.227, 20.753], [6.738, 5.475, 21.072], [-0.233, 1.134, 24.822], [1.516, 5.082, 25.194], [3.271, 2.606, 23.43], [1.517, -0.165, 25.195], [-0.235, -0.113, 23.238], [8.635, 1.178, 21.452], [6.793, 0.191, 21.22], [6.763, 6.381, 24.829], [1.136, 3.881, 17.22], [1.557, 2.796, 19.048], [1.516, 8.969, 23.723], [3.824, 6.864, 16.377], [3.242, 5.08, 21.146], [3.273, 8.822, 19.714], [6.728, 4.627, 19.229], [0.067, 1.556, 19.9], [1.77, 6.42, 20.809], [3.274, -0.113, 23.241], [1.516, 7.525, 25.251], [3.402, -0.102, 21.111], [-0.348, 9.181, 16.748], [6.764, -0.113, 23.241], [-0.231, 2.607, 23.428], [5.014, 7.528, 25.257], [1.52, 3.721, 23.716], [8.517, 5.084, 25.196], [5.019, 2.282, 25.243], [10.032, 1.576, 15.882], [5.186, 7.198, 17.886], [1.344, 2.384, 15.627], [4.99, 1.241, 21.423], [6.744, 0.95, 12.542], [0.674, 4.198, 14.348], [8.312, 9.208, 21.533], [2.334, 3.406, 9.867], [1.799, 6.833, 17.684], [6.778, 3.864, 16.154], [8.513, 2.886, 16.089], [8.494, 8.068, 16.106], [2.14, 6.274, 15.156], [9.813, 3.607, 9.493], [5.554, -0.244, 14.457], [0.801, -0.714, 19.096], [-0.139, 4.03, 19.568], [1.408, 1.418, 17.567], [6.738, 5.57, 17.391], [3.157, 2.642, 12.712], [6.88, 7.829, 13.209], [8.572, 1.866, 17.98], [3.483, 5.387, 9.945], [3.029, 1.494, 19.89], [-0.273, 6.578, 19.085], [3.226, 2.392, 16.176], [0.807, 9.265, 14.21], [1.199, 8.224, 15.722], [0.103, 5.563, 17.388], [8.679, -0.505, 19.031], [-0.351, 6.858, 15.839], [-0.288, 0.381, 17.798], [8.854, 4.634, 17.143], [5.096, 8.075, 19.695], [6.861, 0.628, 18.053], [5.003, 3.1, 16.09]]}, "run_times": ["melt and quench of 2 cells with the learned potential PET-MAD, 64 runs (180 atoms): 2,368 to 6,278 s each on 4 vCPUs (AMD EPYC, Intel Xeon).", "r²SCAN relaxation, 126 runs (180 atoms): 95 to 953 s each on 16 vCPUs (AMD EPYC, Intel Xeon).", "HSE06 single point, 4 runs (180 atoms): 495 to 912 s each on 16 vCPUs (AMD EPYC, Intel Xeon)."]}